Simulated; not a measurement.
{"formula": "BiPdSbO6", "space_group": "P-31c", "property": "lattice thermal conductivity", "of": {"temperature_K": 300}, "method": {"name": "the phonons' Boltzmann equation with three-phonon, four-phonon and isotope scattering, and wave-like tunnelling between branches, on forces from r²SCAN", "program": "The DFT code, phono3py 4.13 and FourPhonon 1.3, with our own scripts for the force constants", "known_error": "In our test of r²SCAN near 300 K on 44 crystals that are bonded in three dimensions, it lay typically 13% above single crystals' measured values and 50% above polycrystals', and one in ten was off by a factor of 2."}, "notes": ["The crystal is taken as perfectly ordered, and any mixing of its elements on one kind of site, as in a solid solution, would usually lower the conductivity, and greatly if their masses differ widely.", "The conductivity is a mean over directions, for the perfect lattice as it is at 0 K, whether or not that survives to this temperature.", "The force constants were fitted to the forces in 78 randomly displaced supercells, with Born charges found by perturbation theory with r²SCAN.", "The strongest bonds set the cubic forces' share, which says little of a loosely held atom.", "The carriers' medians are weighted by the heat that each mode carries, and that of the free path needn't be the product of the other two. These medians follow whichever modes still carry the heat, so more scattering can raise them.", "Branches are counted from the lowest at each wavevector.", "The phonons' mesh has 405 wavevectors, and a listed mode's share of the heat is that of all its equivalent wavevectors together. The modes nearest Γ also stand for the longer waves that the mesh misses, so their shares, and those of the lowest frequencies, depend on the mesh.", "Tunnelling between branches is in the conductivity, and is left out of the shares of the heat and of the medians.", "Wavevectors q are in the reciprocal axes of the conventional cell.", "The vibrations are calculated without spin–orbit coupling, which can shift them with such heavy atoms.", "The remaining notes are on the crystal's structure and ground state.", "In our tests on compounds of Rh, Ir, Pd, Pt or Au with oxygen or a halogen, the gap in r²SCAN was typically 30 to 50% narrower than HSE06's, which may itself be too wide."], "structure": {"cell": {"a": 5.239, "c": 9.979}, "sites": [["Bi", "2b", 0, 0, 0], ["Pd", "2c", "1/3", "2/3", 0.25], ["Sb", "2d", "2/3", "1/3", 0.25], ["O", "12i", 0.0008, 0.3648, 0.6404]], "relaxed_in": "r²SCAN", "starting_structure": "a calculated one from the Alexandria database"}, "values": {"conductivity_W_per_m_K": 7.0, "conductivity_by_axis_W_per_m_K": {"a": 7.8, "b": 7.8, "c": 5.6}, "isotopically_pure_conductivity_W_per_m_K": 7.1, "conductivity_in_100_nm_grains_W_per_m_K": 5.0, "conductivity_by_axis_within_one_100_nm_grain_W_per_m_K": {"a": 5.6, "b": 5.6, "c": 4.0}, "frequency_below_which_heat_is_carried_in_100_nm_grains_cm-1": {"50%": 78, "90%": 261}, "percent_of_heat_by_the_lowest_three_branches_in_100_nm_grains": 44, "lattice_thermal_diffusivity_mm2_per_s": 2.9, "isochoric_heat_capacity_MJ_per_m3_K": 2.39, "heat_carriers": {"median_free_path_nm": 27, "median_speed_km_per_s": 2.3, "median_lifetime_ps": 13, "percent_of_heat_capacity_that_carries_half_the_heat": 2.0}, "frequency_below_which_heat_is_carried_cm-1": {"50%": 64, "90%": 218}, "percent_of_heat_by_frequency_cm-1": {"0 to 50": 35, "50 to 100": 35, "100 to 150": 11, "150 to 200": 8, "200 to 250": 3, "250 to 300": 4, "over 300": 4}, "percent_of_heat_by_branch": {"1": 21, "2": 17, "3": 18, "4": 5, "5": 6, "6": 2, "7 to 54": 32}, "modes_that_carry_the_most_heat": [{"branch": 3, "at": "q = (1/9, 0, 0)", "equivalent_wavevectors": 6, "frequency_cm-1": 48, "speed_km_per_s": 5.6, "lifetime_ps": 29, "percent_of_heat": 6.6}, {"branch": 1, "at": "q = (1/9, 0, 1/5)", "equivalent_wavevectors": 12, "frequency_cm-1": 27, "speed_km_per_s": 2.5, "lifetime_ps": 65, "percent_of_heat": 5.0}, {"branch": 3, "at": "q = (1/9, 0, 1/5)", "equivalent_wavevectors": 12, "frequency_cm-1": 58, "speed_km_per_s": 4.9, "lifetime_ps": 17, "percent_of_heat": 4.9}, {"branch": 2, "at": "q = (1/9, 0, 1/5)", "equivalent_wavevectors": 12, "frequency_cm-1": 31, "speed_km_per_s": 2.9, "lifetime_ps": 30, "percent_of_heat": 3.1}, {"branch": 1, "at": "q = (1/9, 0, 0)", "equivalent_wavevectors": 6, "frequency_cm-1": 22, "speed_km_per_s": 2.3, "lifetime_ps": 60, "percent_of_heat": 2.4}, {"branch": 1, "at": "q = (1/9, 0, 2/5)", "equivalent_wavevectors": 12, "frequency_cm-1": 38, "speed_km_per_s": 2.4, "lifetime_ps": 44, "percent_of_heat": 2.4}, {"branch": 3, "at": "q = (0, 0, 1/5)", "equivalent_wavevectors": 2, "frequency_cm-1": 31, "speed_km_per_s": 4.5, "lifetime_ps": 40, "percent_of_heat": 1.8}, {"branch": 2, "at": "q = (1/9, 0, 0)", "equivalent_wavevectors": 6, "frequency_cm-1": 27, "speed_km_per_s": 3.1, "lifetime_ps": 24, "percent_of_heat": 1.7}], "heat_capacity_weighted_anharmonic_linewidth_percent_of_frequency": 1.0, "cubic_forces_at_classical_thermal_displacements_percent_of_harmonic": 14, "four_phonon_percent_of_heat_carrying_phonons_scattering": 7, "tunnelling_percent_of_conductivity": 5}, "ground_state": {"method": "r²SCAN", "program": "dft", "energy_above_hull_meV_per_atom": 0, "magnetic_order": "none"}, "notes_on_the_results": {"notes": ["The conductivity would be 8% higher without four-phonon scattering, and 1% higher in the relaxation-time approximation.", "Our own correction for the longest sound waves, which phono3py's mesh samples poorly, gives 11% of the conductivity.", "The grains' walls are taken to scatter every phonon. The conductivity in grains includes 0.35 W/(m K) of tunnelling, which was calculated again with the walls' scattering added to the modes' widths. The values by axis within one grain include tunnelling.", "Tunnelling isn't calculated again for the mean values without four-phonon scattering and with one isotope of each element, but is held at 0.35 W/(m K).", "By the fitted force constants, the lowest optical mode at Γ is 78 cm⁻¹, moving the atoms mostly perpendicular to c, with 99% of its kinetic energy on Bi; and the lowest mode of the waves that double the cell, at M, is 43 cm⁻¹, with 52% of its kinetic energy on Bi, 25% on Sb and 13% on O. A mode can be low because its atoms are heavy, so these shares needn't show which atom is held most loosely.", "A separate calculation of its harmonic spectrum, by frozen waves, found no imaginary mode at its own wavevectors."]}, "run_times": {"this_property": ["Drawing of randomly displaced supercells: 2 s on 4 vCPUs (AMD EPYC).", "r²SCAN single point, 82 runs: from 9 s (54 atoms, 2×2×2 k-mesh) to 40 s (90 atoms, 12 k-points) on 16 vCPUs, summing to 29 min.", "r²SCAN DFPT permittivity and Born charges with their ground state (18 atoms, 75 k-points, further k-points of its own for the field's response): 39 s on 16 vCPUs (AMD EPYC).", "phono3py and FourPhonon, phonon Boltzmann transport with three-phonon scattering and randomly sampled four-phonon processes, after a fit of force constants to given forces (18 atoms, 405 three-phonon q-points): 3.1 min on 16 vCPUs (AMD EPYC).", "Together these used 8.6 vCPU-hours."]}}